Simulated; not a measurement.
{"what": "Modifying a surface, as before an etch: H replaced by F, on Si(111), with one H on each top Si atom", "coverage": "6 exchanges in the cell, which is 5.2 per nm², or 2/3 for each (1×1) cell of the unreconstructed face", "series": "The coverage changes, through 1, 3, 6 and 9 in the cell.", "method": "Plane-wave PAW DFT in our DFT code, with a smooth cutoff centred on 570 eV, a Γ-centred 3×3 mesh, a dipole correction, and Gaussian smearing of 0.02 eV, extrapolated to zero. Slabs and gases were relaxed in r²SCAN+rVV10. RPBE, rev-vdW-DF2 and HSE06 are single points on the r²SCAN+rVV10 structures and lattice, and of those only rev-vdW-DF2 has dispersion. The cell keeps the untreated lattice, so a modified layer can be strained. Energies have no zero-point, thermal or spin–orbit terms, and none is a barrier. Each slab's energy had a search for lower electronic states, spin-polarised ones included (a lighter one in HSE06). Each gas is the lowest of a few shapes, in each functional's own lowest spin, which needn't be the measured ground state.", "starting_surface": "H₁₈Si₅₄, over 115.2 Å². The slab was cut from the bulk crystal, with 3 bilayers and an H-capped back. The lowest bilayer and its H are held.", "search": "Basin hopping with short anneals, on the learned potentials PET-MAD-XS and PET-MAD-S (1.6), which have no spin, tried 9,189 structures, with the added atoms on the surface, in its bonds and beneath it. The lowest structures on like materials and with other added elements were also tried here, first on a learned potential. The surface's own atoms could move, but none was added or lost beyond the exchange, which fixes only the net composition. A structure didn't count if a molecule had come off (but for a hydride that hydrogen bonds hold), if two like added atoms had bonded, if one lay among the held atoms, or if it stood over 6 Å above the starting top. DFT calculated 9 of them and relaxed 4, with PET-MAD-S choosing the optimiser's steps. The lowest in this cell needn't be the real surface's form, nor one that it can reach.", "known_errors": "This kind's check against measurements passed for structures, and missed for energies and levels. In r²SCAN+rVV10, 25 bond lengths of adatoms on metals, Si and Ge were off by a mean 1.3% (0.03 Å), and the commonest site was right in all 30 layers, though for I on Ni(100) the lowest structure was a rebuilt one, and not the measured overlayer. It overbound H, O, Cl and I on metals by a mean 12% of the bond to the free atom (0.41 eV in 14 cases, against a mark of 8%), and by 28% in the four with a halogen. On those 14, rev-vdW-DF2 erred by 12% and RPBE by 5%. They take the lowest calculated coverage, which can be below the measured one. In r²SCAN+rVV10, eight changes of a work function, ionisation energy or electron affinity were off by a mean 38% (0.51 eV, against a mark of 25%), and 11 of 12 measured signs were right. The largest error was 87% (2.6 eV), for O on diamond, where the search found a rebuilt layer that the real surface needn't have. No binding energy was checked on a semiconductor. Against nine measured enthalpies of reactions among main-group gases, the bare electronic energies were off by a mean 2% (0.16 eV) in r²SCAN+rVV10, 8% in RPBE, 5% in rev-vdW-DF2 and 2% in HSE06. Against four of tungsten's fluorides, which also lack spin–orbit coupling, r²SCAN+rVV10 overbound by a mean 7% (0.9 eV). Removal energies haven't been checked against measurements, and aren't etch rates. They can jump by several eV between coverages, with how well the hole heals. Of about 1,600 whose remaining atoms another calculation also reached, a fifth were over 10% lower with the rest in its lowest known form. RPBE's removal energies can be far below the others'. In one test each on Si, TiN and HfO₂, relaxing the slabs in RPBE at its own volume raised them by 1, 5 and 19% (up to 0.65 eV), which closed under a fifth of that difference. A second search, twice as hard and from another seed, ended over 0.05 eV a cell above or below the first in 3 of 78 plain overlayers, and in 33 of 76 rebuilt layers. Those 33 differed by a median 3% of the mean reaction energy (0.04 eV), and four by over 10%. On the same structures and one k-point, VASP differed from our DFT code by a mean 0.7% in both 173 reaction energies (0.01 eV) and 100 removal energies (0.03 eV).", "lowest_structure_in_r²SCAN+rVV10": "The added atoms lie on the surface, and break none of its back bonds.", "reaction_energies_eV (negative is downhill)": [{"reaction": "H(surface) + HF(g) → F(surface) + H₂(g)", "mean_from_the_starting_surface": {"r²SCAN+rVV10": -1.0, "RPBE": -0.81, "rev-vdW-DF2": -0.95, "HSE06": -0.79}, "methods_on_its_sign": "they agree", "mean_from_3_to_6_in_the_cell": {"r²SCAN+rVV10": -0.98, "RPBE": -0.79, "rev-vdW-DF2": -0.93, "HSE06": -0.77}}, {"reaction": "H(surface) + 1/2 F₂(g) → F(surface) + 1/2 H₂(g)", "mean_from_the_starting_surface": {"r²SCAN+rVV10": -3.81, "RPBE": -3.51, "rev-vdW-DF2": -3.66, "HSE06": -3.7}, "methods_on_its_sign": "they agree"}], "taking_off_an_atom": {"about": "The energy to take one atom of the surface into the gas, alone or with ligands from within 5 Å. PET-MAD-S ranked up to 12 unlike atoms that have enough within that reach, mostly with only their own and the nearest others, and DFT relaxed what the easiest of those left behind. That had no further search, so each value is an upper bound on its reaction's energy in this cell. A lone atom was taken from a modified site. Bonds and moves are net changes, since a like atom can drop into the hole. Only these products were tried.", "from_this_surface": [{"leaves_as": "SiF(g)", "its_unpaired_electrons_in_r²SCAN+rVV10": 1, "energy_eV": {"r²SCAN+rVV10": 6.2, "RPBE": 5.1, "rev-vdW-DF2": 5.55, "HSE06": 6.14}, "methods_on_the_sign": "they agree", "bonds_cut": {"Si–Si": 3}, "its_ligands": "It had 1 of its 1 ligand already.", "atoms_tried": 3, "largest_move_of_the_rest_Å": 0.13, "doubts": ["Some of these results are doubtful; see the notes after them."], "notes_on_the_results": {"doubts": ["It has little or no gap in r²SCAN+rVV10, and the mesh was chosen for a slab with one."]}}, {"leaves_as": "SiF₂(g)", "its_unpaired_electrons_in_r²SCAN+rVV10": 0, "energy_eV": {"r²SCAN+rVV10": 5.35, "RPBE": 4.13, "rev-vdW-DF2": 4.55, "HSE06": 5.27}, "methods_on_the_sign": "they agree", "bonds_cut": {"Si–Si": 3, "Si–F": 1}, "its_ligands": "It had 1 of its 2 ligands, and took 1 from other atoms.", "atoms_tried": 3, "largest_move_of_the_rest_Å": 0.54, "doubts": ["Some of these results are doubtful; see the notes after them."], "notes_on_the_results": {"doubts": ["It has little or no gap in r²SCAN+rVV10, and the mesh was chosen for a slab with one."]}}, {"leaves_as": "SiF₄(g)", "its_unpaired_electrons_in_r²SCAN+rVV10": 0, "energy_eV": {"r²SCAN+rVV10": 4.99, "RPBE": 4.25, "rev-vdW-DF2": 4.83, "HSE06": 5.11}, "methods_on_the_sign": "they agree", "bonds_cut": {"Si–Si": 3, "Si–F": 3}, "its_ligands": "It had 1 of its 4 ligands, and took 3 from other atoms.", "atoms_tried": 2, "largest_move_of_the_rest_Å": 0.13, "doubts": ["Some of these results are doubtful; see the notes after them."], "notes_on_the_results": {"doubts": ["It has little or no gap in r²SCAN+rVV10, and the mesh was chosen for a slab with one."]}}], "from_the_starting_surface": [{"leaves_as": "SiH(g)", "its_unpaired_electrons_in_r²SCAN+rVV10": 1, "energy_eV": {"r²SCAN+rVV10": 6.97, "RPBE": 5.94, "rev-vdW-DF2": 6.39, "HSE06": 6.96}, "methods_on_the_sign": "they agree", "bonds_cut": {"Si–Si": 3}, "its_ligands": "It had 1 of its 1 ligand already.", "atoms_tried": 2, "largest_move_of_the_rest_Å": 0.11, "doubts": ["Some of these results are doubtful; see the notes after them."], "notes_on_the_results": {"doubts": ["It has little or no gap in r²SCAN+rVV10, and the mesh was chosen for a slab with one."]}}]}, "the_modified_layer": {"about": "All in r²SCAN+rVV10, as means over each group. For the surface's own atoms, two numbers are the values before and after the modification. Bonds are judged by distance. A back bond joins two of the starting surface's atoms, other than H and terminal groups, and counts as broken once it's 25% longer or another atom has gone into it. ICOHP (more negative for a stronger covalent bond, and not a bond energy) and the bond order ICOBI come from our DFT code's own, still provisional projection, and compare only between bonds of the same elements. Bader's charges are left out where their basins are in doubt. Löwdin's depend on the projection, and show only trends.", "added_atoms": [{"atoms": "6 F, bonded to 1 Si", "height_over_those_Å": 1.61, "Bader_charge_e": -0.87, "Löwdin_charge_e": -0.47, "F–Si": {"length_Å": 1.609, "ICOHP_eV": -8.03, "ICOBI": 0.66}}], "lowest_and_highest_added_atom_over_the_starting_top_Å": [0.1, 0.1], "mean_distance_to_the_nearest_like_added_atom_Å": {"F": 3.84}, "the_surface's_atoms": [{"atoms": "6 Si, bonded to 1 F of the added atoms", "rise_Å": -0.01, "Bader_charge_e": [0.67, 0.84], "change_of_Löwdin_charge_e": 0.57, "back_bonds_an_atom": {"before": 3.0, "kept": 3.0}, "kept_back_bonds": {"to": "Si", "length_Å": [2.346, 2.346], "ICOHP_eV": [-5.55, -5.69], "ICOBI": [0.938, 0.898]}}], "broken_back_bonds_in_the_cell": 0}, "levels_eV": {"about": "The edges are the highest filled and lowest empty levels on the mesh, from the vacuum over the top face. The whole slab's are often states of its untreated back, so the upper half's take only levels with a third or more of their weight above about the starting slab's middle, and can jump by 1 eV or more as a level crosses that share. They are a thin slab's, which may be surface states, and aren't the bulk's ionisation energy or electron affinity.", "edges": {"r²SCAN+rVV10": {"before": {"whole_slab": [-4.92, -3.63], "upper_half": [-4.92, -3.63]}, "after": {"whole_slab": [-6.1, -4.88], "upper_half": [-6.1, -4.88]}}, "HSE06": {"before": {"whole_slab": [-5.15, -3.44], "upper_half": [-5.15, -3.44]}, "after": {"whole_slab": [-6.42, -4.77], "upper_half": [-6.42, -4.77]}}}, "rise_of_the_vacuum_level_over_the_held_atoms'_potential": {"r²SCAN+rVV10": 1.25, "RPBE": 1.18, "rev-vdW-DF2": 1.21, "HSE06": 1.33}}, "other_structures": {"others_that_r²SCAN+rVV10_relaxed_to_within_0.01_to_0.2_eV_a_cell": 1, "some_with_other_sites_or_bonds (which needn't be the next lowest)": [{"r²SCAN+rVV10_energy_above_this_one_eV_a_cell": 0.39, "added_atoms": "6 F bonded to 1 Si. Broken bonds of the surface's own: 9. New ones: 9."}]}, "structure": {"about": "Relaxed in r²SCAN+rVV10, in Cartesian Å, and without its 45 deepest atoms.", "cell": [[11.531, 0.0, 0.0], [-5.766, 9.986, 0.0], [0.0, 0.0, 30.0]], "added": ["F -1.92 7.77 12.12", "F 9.61 1.11 12.12", "F 5.77 7.77 12.12", "F 5.76 1.11 12.12", "F 0.00 4.44 12.12", "F 3.84 4.44 12.12"], "others": ["H 1.92 7.77 12.04", "H 7.69 4.44 12.04", "H 1.92 1.11 12.04", "Si 1.92 7.77 10.55", "Si 7.69 4.44 10.55", "Si 1.92 1.11 10.55", "Si 9.61 1.11 10.51", "Si 5.76 1.11 10.51", "Si 5.76 7.77 10.51", "Si 0.00 4.44 10.51", "Si -1.92 7.77 10.51", "Si 3.84 4.44 10.51", "Si 5.77 5.54 9.77", "Si 0.01 8.87 9.77", "Si 0.01 2.21 9.77", "Si 3.83 8.87 9.77", "Si -1.93 5.54 9.77", "Si 3.83 2.21 9.77", "Si 7.69 2.23 9.77", "Si -3.84 8.89 9.77", "Si 1.92 5.56 9.77"]}, "run_times": ["r²SCAN+rVV10 relaxation of the starting surface in our DFT code, with other functionals' single points (72 atoms): 305 s on 16 vCPUs (AMD EPYC).", "r²SCAN+rVV10 relaxations of a gas in our DFT code, with other functionals' single points, 7 runs (2 to 5 atoms): 29 to 1,851 s each on 8 vCPUs (AMD EPYC).", "relaxations with the treatment undone, on the learned potential PET-MAD-S (1.6): 100 s on 16 vCPUs (AMD EPYC).", "r²SCAN+rVV10 relaxations of the surfaces that products leave behind, in our DFT code, with other functionals' single points, 2 runs (67 to 70 atoms): 1,516 to 12,973 s each on 16 vCPUs (AMD EPYC).", "HSE06 single points in our DFT code, from r²SCAN+rVV10's states, 2 runs (67 to 70 atoms): 48 to 86 s each on one H200.", "a look for atoms to remove, on the learned potential PET-MAD-S (1.6), 2 runs: 21 to 25 s each on 16 vCPUs (Intel Xeon).", "basin hopping on the learned potentials PET-MAD-XS and PET-MAD-S (1.6), 2 runs (72 atoms): 597 to 1,230 s each on 16 vCPUs (AMD EPYC).", "r²SCAN+rVV10 relaxations of a coverage's candidates in our DFT code, with other functionals' single points (72 atoms): 1,108 s on 16 vCPUs (AMD EPYC).", "relaxations with a learned potential, and not DFT, 2 runs (72 atoms): 1 s each on one shared H100."]}